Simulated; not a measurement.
{"reaction": "Ga(dmp)3 → Ga(dmp)2 + dmp", "what": "Loss of dmp from tris(3-dimethylaminopropyl)gallium as a radical, in the gas", "ligands": {"dmp": "3-dimethylaminopropyl"}, "about": "Each species is calculated as one uncharged molecule in vacuum, in its lowest form found, whatever its form in a real solid, liquid or vapour. Molecules are chosen to fill series, and some have never been made.", "series": ["Loss of dmp from M(dmp)3 as a radical, in the gas", "Loss of X from GaX3 as a radical, in the gas", "Loss of dmp from Ga(dmp)Z2 as a radical, in the gas"], "method": {"program": "The DFT code, in Gaussian basis sets, with all electrons and scalar relativity (X2C).", "structures": "Shapes, conformers and spins were searched with the learned potential OrbMol-v2. The lowest few of each spin were then relaxed in PBE0-D3(BJ), which also gave the harmonic vibrations. That used x2c-TZVPPall on C and H, and the energies' basis on other atoms.", "energies": "Single points on those structures, each with a search for lower electronic states, in x2c-TZVPPall (quadruple zeta from K on) with added diffuse functions, and with no counterpoise correction. Open shells are unrestricted, and so is a singlet where that lowers it. Each species has the spin that is lowest in ωB97M-V, which is the main method. ωB97M(2) is a double hybrid.", "thermal_terms": "An ideal gas at 1 bar, of rigid rotors with PBE0-D3(BJ)'s unscaled harmonic vibrations. The entropy of modes under about 100 cm⁻¹ is damped by Grimme's formula. Only one conformer counts, so entropies and free energies of floppy molecules are rough. All the methods share these terms, and the spin–orbit shift.", "charges_and_bond_orders": "Intrinsic charges and spin populations come from the DFT code's own form of intrinsic atomic orbitals, and bond orders are Wiberg–Mayer indices in similar orbitals.", "spin_orbit_coupling": "Only degenerate radicals' first-order lowering is counted, from their PBE0 orbitals, or for a free atom from the DFT code's built-in PBE atom."}, "check_against_measurements": "This reaction counts as unchecked, as the check had too few cases like it. On 36 measured main-group bond enthalpies (nearly all to H, halogens or alkyls, and none of them to Ga or In), ωB97M-V is off by a mean of 10 kJ/mol (3.1%), and passes the marks that were set beforehand.", "check_of_the_search": "Of 139 random reactions that were searched again, with 2.5 times the effort and other random starts, 0 of 263 species and 2 of 32 saddles came out over 4 kJ/mol lower. The largest fall in a barrier was 41 kJ/mol (13%). The reaction enthalpies moved by a mean of 0.1 kJ/mol (0.04%). That leaves out 1 whose repeat hadn't ended.", "products_less_reactants": {"enthalpy_at_298_K_kJ_per_mol": {"ωB97M-V": 318.6, "PBE0-D3(BJ)": 297.0, "r²SCAN-D4": 280.4, "ωB97M(2)": 317.7}, "agreement": "The 4 values agree on its sign. They span 38 kJ/mol, or 12% of ωB97M-V's.", "its_parts_kJ_per_mol": {"ωB97M-V electronic energy": 332.0, "spin–orbit shift": 0.0, "PBE0-D3(BJ) zero-point energy": -16.0, "heating to 298 K": 2.6}, "PBE0-D3(BJ)_entropy_at_298_K_J_per_mol_K": 231, "ωB97M-V_Gibbs_energy_at_1_bar_kJ_per_mol": {"298 K": 250, "500 K": 201, "700 K": 151}, "D3(BJ)_dispersion's_part_of_PBE0's_value_kJ_per_mol": 30.1}, "the_broken_bond_in_PBE0-D3(BJ)": {"ligand": "dmp", "binds": "by 1 of its 2 possible donor atoms", "distances_Å": {"Ga–C": 1.996, "Ga–N": 4.819}, "sum_of_those_bonds'_orders": 0.82, "relaxed_force_constant_N_per_m": 202, "ligand's_intrinsic_charge_e": -0.34, "ligand's_Bader_charge_e": -0.48, "electronic_energy_to_part_the_unrelaxed_fragments_kJ_per_mol": 361, "their_relaxation_afterwards_kJ_per_mol": {"the rest": -6, "the ligand": -45}}, "ceilings_on_the_rate": {"method": "A rough ceiling, as no path was searched: the equilibrium constant, times the rate at which the two products would rejoin if every collision of hard spheres 5 Å across did so, and at most kT/h. A barrier to rejoining, a change of spin or the need to line up makes the real rate lower, perhaps by powers of ten. It's the forward rate alone, in the high-pressure limit, so a small molecule at a reactor's pressure can be far slower, and a surface far faster. The rates aren't checked against measurements, and an error of 10 kJ/mol changes one 8-fold at 300 °C. The methods share their entropies, whose error can be tenfold too, and isn't in the spread.", "200 °C": {"log10_of_the_rate_per_s": {"ωB97M-V": -13.2, "PBE0-D3(BJ)": -10.8, "r²SCAN-D4": -9.0, "ωB97M(2)": -13.1}, "spread_across_methods_in_powers_of_ten": 4.2, "in_ωB97M-V": {"set_by": "the products' parting", "ΔH_kJ_per_mol": 318, "log10_of_the_prefactor_of_exp(−ΔH/RT)_per_s": 21.9}}, "300 °C": {"log10_of_the_rate_per_s": {"ωB97M-V": -7.0, "PBE0-D3(BJ)": -5.0, "r²SCAN-D4": -3.5, "ωB97M(2)": -6.9}, "spread_across_methods_in_powers_of_ten": 3.5, "in_ωB97M-V": {"set_by": "the products' parting", "ΔH_kJ_per_mol": 317, "log10_of_the_prefactor_of_exp(−ΔH/RT)_per_s": 21.9}}, "400 °C": {"log10_of_the_rate_per_s": {"ωB97M-V": -2.7, "PBE0-D3(BJ)": -1.0, "r²SCAN-D4": 0.3, "ωB97M(2)": -2.6}, "spread_across_methods_in_powers_of_ten": 3.0, "in_ωB97M-V": {"set_by": "the products' parting", "ΔH_kJ_per_mol": 317, "log10_of_the_prefactor_of_exp(−ΔH/RT)_per_s": 21.9}}}, "species": [{"species": "Ga(dmp)3", "name": "tris(3-dimethylaminopropyl)gallium", "formula": "C15H36GaN3", "spin": "singlet", "starts_relaxed": {"by the learned potential": 76, "by DFT, until clearly higher": 4}, "in_PBE0-D3(BJ)": {"bonds_to_the_centre": [{"ligand": "dmp", "count": 1, "binds": "by 2 of its 2 possible donor atoms", "distances_Å": {"Ga–C": 2.006, "Ga–N": 2.384}, "sum_of_those_bonds'_orders": 1.09, "ligand's_intrinsic_charge_e": -0.16}, {"ligand": "dmp", "count": 1, "binds": "by 1 of its 2 possible donor atoms", "distances_Å": {"Ga–C": 2.0, "Ga–N": 2.569}, "sum_of_those_bonds'_orders": 1.01, "relaxed_force_constant_N_per_m": 201, "ligand's_intrinsic_charge_e": -0.2}, {"ligand": "dmp", "count": 1, "binds": "by 1 of its 2 possible donor atoms", "distances_Å": {"Ga–C": 1.996, "Ga–N": 4.819}, "sum_of_those_bonds'_orders": 0.82, "relaxed_force_constant_N_per_m": 202, "ligand's_intrinsic_charge_e": -0.34}], "angles_degrees": {"C–Ga–C": [115, 119, 126], "C–Ga–N": [83, 95]}, "centre's_charge_e": {"intrinsic": 0.7, "Bader": 1.35}, "dipole_moment_D": 0.38, "highest_filled_level_eV": -5.92, "orbital_gap_eV": 5.69, "zero_point_energy_kJ_per_mol": 1323.3, "entropy_at_298_K_J_per_mol_K": 684, "strongest_harmonic_infrared_bands_[cm⁻¹,km/mol]": [[2934, 250], [2972, 294], [2985, 175], [3032, 145], [3081, 140]], "atoms_Å": "Ga 0.000 0.000 0.000; C 1.779 0.524 -0.765; C 2.061 -0.183 -2.091; C 0.783 -0.587 -2.808; N -0.086 -1.382 -1.941; C 0.494 -2.682 -1.647; C -1.400 -1.554 -2.536; H 2.600 0.347 -0.066; H 1.740 1.607 -0.920; H 2.671 -1.074 -1.922; H 2.644 0.439 -2.778; H 1.001 -1.138 -3.737; H 0.221 0.309 -3.084; H 0.680 -3.255 -2.568; H -0.188 -3.248 -1.015; H 1.433 -2.569 -1.109; H -2.036 -2.118 -1.852; H -1.344 -2.106 -3.486; H -1.865 -0.585 -2.717; C -0.319 -1.488 1.297; C -0.563 -0.963 2.705; C 0.486 0.064 3.091; N 0.456 1.228 2.210; C 1.707 1.959 2.261; C -0.639 2.117 2.548; H -1.174 -2.085 0.964; H 0.543 -2.164 1.306; H -1.559 -0.513 2.774; H -0.547 -1.761 3.456; H 0.380 0.375 4.143; H 1.474 -0.396 2.990; H 2.533 1.302 1.991; H 1.901 2.372 3.264; H 1.682 2.785 1.549; H -0.533 2.514 3.571; H -1.591 1.596 2.476; H -0.662 2.955 1.853; C -1.528 1.159 -0.553; C -2.920 0.706 -0.134; C -4.039 1.415 -0.886; N -4.122 1.012 -2.280; C -4.806 -0.250 -2.431; C -4.744 2.024 -3.099; H -1.355 2.180 -0.195; H -1.499 1.236 -1.645; H -3.069 0.878 0.937; H -3.033 -0.376 -0.262; H -3.838 2.490 -0.860; H -5.011 1.261 -0.381; H -5.868 -0.191 -2.131; H -4.765 -0.576 -3.473; H -4.330 -1.018 -1.821; H -4.750 1.704 -4.144; H -4.181 2.956 -3.031; H -5.790 2.231 -2.805"}}, {"species": "Ga(dmp)2", "name": "bis(3-dimethylaminopropyl)gallium", "formula": "C10H24GaN2", "spin": "doublet", "⟨S²⟩_in_ωB97M-V": 0.751, "starts_relaxed": {"by the learned potential": 32, "by DFT, until clearly higher": 3}, "in_PBE0-D3(BJ)": {"bonds_to_the_centre": [{"ligand": "dmp", "count": 2, "binds": "by 2 of its 2 possible donor atoms", "distances_Å": {"Ga–C": 2.023, "Ga–N": 2.433}, "sum_of_those_bonds'_orders": 1.1, "ligand's_intrinsic_charge_e": -0.16}], "angles_degrees": {"C–Ga–C": [118], "C–Ga–N": [82, 83, 97, 98], "N–Ga–N": [179]}, "centre's_charge_e": {"intrinsic": 0.32, "Bader": 0.86}, "centre's_intrinsic_spin_population": 0.81, "dipole_moment_D": 0.24, "highest_filled_level_eV": -3.53, "orbital_gap_eV": 2.84, "zero_point_energy_kJ_per_mol": 880.7, "entropy_at_298_K_J_per_mol_K": 546, "strongest_harmonic_infrared_bands_[cm⁻¹,km/mol]": [[928, 72], [1500, 73], [2971, 108], [2981, 445], [3024, 168]], "atoms_Å": "Ga 0.000 0.000 0.000; C 0.419 -0.230 1.966; C 0.375 1.122 2.666; C -0.790 1.961 2.169; N -0.695 2.213 0.733; C 0.294 3.230 0.427; C -1.981 2.575 0.168; H -0.304 -0.914 2.419; H 1.405 -0.690 2.082; H 1.310 1.665 2.498; H 0.283 1.027 3.754; H -1.717 1.406 2.339; H -0.871 2.911 2.721; H 0.024 4.201 0.869; H 0.373 3.349 -0.653; H 1.272 2.937 0.803; H -1.882 2.714 -0.910; H -2.694 1.768 0.339; H -2.374 3.505 0.606; C 1.511 0.568 -1.217; C 1.954 -0.600 -2.088; C 1.994 -1.897 -1.296; N 0.695 -2.213 -0.706; C 0.814 -3.185 0.364; C -0.255 -2.679 -1.701; H 1.232 1.423 -1.835; H 2.342 0.893 -0.578; H 1.274 -0.713 -2.938; H 2.947 -0.444 -2.524; H 2.704 -1.784 -0.472; H 2.347 -2.736 -1.918; H -0.160 -3.334 0.831; H 1.176 -4.156 -0.004; H 1.505 -2.819 1.122; H -1.219 -2.854 -1.224; H 0.087 -3.613 -2.175; H -0.401 -1.923 -2.470"}}, {"species": "dmp", "name": "3-dimethylaminopropyl radical", "formula": "C5H12N", "smiles": "[CH2]CCN(C)C", "spin": "doublet", "⟨S²⟩_in_ωB97M-V": 0.753}], "run_times": ["search over shapes, conformers and spins, with the learned potential OrbMol-v2, 3 runs (18 to 55 atoms): 28 to 1,711 s each on 4 vCPUs (AMD EPYC, Intel Xeon).", "PBE0-D3(BJ) relaxations and vibrations, in the DFT code (55 atoms): 1,143 s on 32 vCPUs (AMD EPYC).", "single points in four functionals, with PBE0's charges and bond orders, in the DFT code (55 atoms): 404 s on 32 vCPUs (AMD EPYC).", "PBE0-D3(BJ) relaxations and vibrations, in the DFT code (37 atoms): 778 s on 16 vCPUs (AMD EPYC).", "single points in four functionals, with PBE0's charges and bond orders, in the DFT code (37 atoms): 273 s on 16 vCPUs (AMD EPYC).", "PBE0-D3(BJ) relaxations and vibrations, in the DFT code (18 atoms): 72 s on 8 vCPUs (AMD EPYC).", "single points in four functionals, with PBE0's charges and bond orders, in the DFT code (18 atoms): 45 s on 8 vCPUs (AMD EPYC).", "PBE0-D3(BJ) single points of the two unrelaxed fragments, in the DFT code (37 atoms): 20 s on 16 vCPUs (AMD EPYC)."]}